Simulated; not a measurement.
{"subject": "Diffusion of P in place of Rh, with one Rh vacancy, along the Σ3 (112)[1-10] symmetric tilt boundary of RhAl (CsCl type)", "series": ["Vacancies, alone or with a guest, diffusing along the Σ3 (112)[1-10] symmetric tilt boundary of RhAl (CsCl type), in which the moving element changes", "Diffusion of P in place of Rh, with one Rh vacancy, along grain boundaries of RhAl (CsCl type), in which the boundary changes"], "method": "Plane-wave PAW r²SCAN, at a cutoff of 450 eV, with no spin–orbit coupling, zero-point energy, tunnelling or entropy. The periodic cell has 192 sites and one defect, 9.9 Å from its images. Its size is fixed, as are the atoms at its second boundary, 14.8 Å away. The perfect crystal's cell has 128 sites, and meshes that are about as dense. The perfect crystal's lowest form was also relaxed in r²SCAN in a cell of 432 sites. That changes its lowest energy by -0.10 eV in r²SCAN, and the segregation energies count from there. PBEsol and RPBE take r²SCAN's change. The perfect crystal's barriers are still the smaller cell's. A learned potential proposed the defect's forms and the hops between them, some of several atoms at once, within about 4.5 Å of the boundary. An optimiser of ours then relaxed on r²SCAN's forces the forms that might be lowest, and the forms and saddles of the lowest routes, aiming at 0.03 eV/Å, on 4 k-points and with a Gaussian smearing of 0.25 eV. Those runs had no spin. It passed by those of the host's hops that the potential, corrected by the case's DFT results, put about 0.3 eV or more under their route's top. Hops in which atoms pass from site to site in a ring round the cell, or that take an antisite about half its width from the rest of the defect, were left out. Each relaxed hop was traced from end to end, in steps that move no atom by more than about 1 Å, so a short one may have no points but its ends and its top. No frequencies were calculated. Each energy is a single point on 22 k-points, with a search for lower electronic states, extrapolated from a smearing of 0.15 eV. There the program solves a few k-points and interpolates to the rest, and the search's trials take a coarser mesh. The other methods are such single points on r²SCAN's deciding structures, on 22 k-points, scaled to their own volume of RhAl: PBEsol (360 eV, lengths × 0.9977) and RPBE (360 eV, lengths × 1.0142). Lengths, charges and moments are r²SCAN's. A route is a chain of hops that carries P on without end, at least partly along the named direction, and its migration barrier is its highest point over that defect's lowest form. A guest and its vacancy or extra atom travel together, within about half the cell's width, so routes on which they part are left out. Of the host's atoms only Rh was sent from site to site, so forms and routes with antisites weren't sought, though any that turned up count. They could raise or lower the barrier. Each migration barrier counts from the lowest state in its own cell, so where the boundary binds the mover it can have a higher one than the crystal and still carry more.", "known_errors": "In random cases without a gap, a second search, twice as hard and on another potential, changed the easiest direction's value by 0.03 eV on average (2% of the mean value), and by over 0.1 eV in 4 of 32, and the other direction's by 0.02 eV on average (1% of the mean value), and by over 0.1 eV in 3 of 32. In tests, mostly of metals' grain boundaries, a new search in a cell of about twice the area changed the easiest direction's value by 0.15 eV on average (8% of the mean value), and by over 0.1 eV in 7 of 12, and the other direction's by 0.13 eV on average (6% of the mean value), and by over 0.1 eV in 3 of 11. One ordered boundary or interface at 0 K isn't a real one, which is more disordered and has many routes. ", "lab_check": "Too few measurements could be compared to pass or fail our migration barriers in conducting compounds. The mean error of r²SCAN was 1.56 eV for 3 loosely measured activation energies of guests in films of TiN (205% of their size, with all of ours too high). Such measurements disagree widely, and a film may have open gaps between its grains.", "clean_boundary": {"method": "r²SCAN", "crystal": "CsCl type", "sigma": 3, "disorientation_deg": 60.0, "energy_J_m2": 0.646, "excess_volume_A": 0.18, "work_of_separation_J_m2": 3.93, "roomiest_hole_radius_A": 1.9, "roomiest_hole_radius_in_the_bulk_A": 1.67, "repeat_in_coincidence_cells": 1, "found_by": "A search of 1,212 trials on interatomic potentials, ranked by the learned PET-MAD, varied the grains' slide, the boundary's number of atoms and its repeat, at the crystal's composition. r²SCAN relaxed the lowest candidates, and this is the lowest of those that ended soundly, or the simplest that ties with it."}, "doubts": ["Some of these results are doubtful; see the notes after them."], "in_the_perfect_crystal": [{"defect": "P in place of Rh, with one Rh vacancy", "searched": {"PET-MAD": {"starts": 20, "forms": 5, "paths": 10}, "r²SCAN": {"forms": 4, "paths": 3, "further_tops_looked_at": 1}}, "forms": [{"form": "A", "P": {"neighbours_A": {"Al": [2.49, 2.53, 2.53, 2.54, 2.77, 2.78, 2.78], "Rh": [2.55, 2.56, 2.56]}, "next_atom_beyond_those_A": 3.1, "Voronoi_volume_A3": 13.5, "from_the_nearest_Rh_site_A": 0.63, "Bader_charge_e": -1.37}, "emptiest_Rh_site_before_it_was_emptied": {"neighbours_A": {"Al": [2.58, 2.58, 2.58, 2.58, 2.58, 2.58, 2.58, 2.58], "Rh": [2.98, 2.98, 2.98, 2.98, 2.98, 2.98]}, "next_atom_beyond_those_A": 4.21, "Voronoi_volume_A3": 13.2}, "nearest_atom_to_that_site_now_A": 2.04, "P_to_that_A": 4.53, "over_the_lowest_form_eV": {"r²SCAN": 0.0}}, {"form": "B", "P": {"neighbours_A": {"Al": [2.49, 2.5, 2.51, 2.53, 2.65, 2.67, 2.68, 2.7], "Rh": [2.93, 2.94, 3.01, 3.02]}, "next_atom_beyond_those_A": 3.27, "Voronoi_volume_A3": 13.7, "from_the_nearest_Rh_site_A": 0.2, "Bader_charge_e": -1.9}, "emptiest_Rh_site_before_it_was_emptied": {"neighbours_A": {"Al": [2.58, 2.58, 2.58, 2.58, 2.58, 2.58, 2.58, 2.58], "Rh": [2.98, 2.98, 2.98, 2.98, 2.98, 2.98]}, "next_atom_beyond_those_A": 4.21, "Voronoi_volume_A3": 13.2}, "nearest_atom_to_that_site_now_A": 2.48, "P_to_that_A": 2.78, "over_the_lowest_form_eV": {"r²SCAN": 0.05}}, {"form": "C", "P": {"neighbours_A": {"Al": [2.4, 2.52, 2.56, 2.57, 2.7, 2.7, 2.76, 2.94], "Rh": [2.64, 2.65, 2.69]}, "next_atom_beyond_those_A": 3.29, "Voronoi_volume_A3": 13.4, "from_the_nearest_Rh_site_A": 0.46, "Bader_charge_e": -1.5}, "emptiest_Rh_site_before_it_was_emptied": {"neighbours_A": {"Al": [2.58, 2.58, 2.58, 2.58, 2.58, 2.58, 2.58, 2.58], "Rh": [2.98, 2.98, 2.98, 2.98, 2.98, 2.98]}, "next_atom_beyond_those_A": 4.21, "Voronoi_volume_A3": 13.2}, "nearest_atom_to_that_site_now_A": 2.35, "P_to_that_A": 3.82, "over_the_lowest_form_eV": {"r²SCAN": 0.18}}], "main_hops": [{"hop": 1, "between_forms": ["C", "C"], "atoms_that_move_A": [["P", 3.44]], "P_at_the_top": {"neighbours_A": {"Al": [2.09, 2.09], "Rh": [2.27, 2.27]}, "next_atom_beyond_those_A": 3.25, "Voronoi_volume_A3": 15.3, "Bader_charge_e": -1.36}, "top_over_its_two_ends_eV": {"r²SCAN": [2.59, 2.59]}, "top_over_the_lowest_form_eV": {"r²SCAN": 2.77}}, {"hop": 2, "between_forms": ["B", "C"], "atoms_that_move_A": [["Rh", 3.01]], "Rh_at_the_top": {"neighbours_A": {"Al": [2.32, 2.32, 2.38, 2.38], "P": [2.59]}, "next_atom_beyond_those_A": 3.09, "Voronoi_volume_A3": 16.5, "Bader_charge_e": -1.56}, "top_over_its_two_ends_eV": {"r²SCAN": [3.49, 3.35]}, "top_over_the_lowest_form_eV": {"r²SCAN": 3.53}}], "lowest_route_in_any_direction": {"hops_in_a_repeat": 4, "repeat_A": 2.98, "highest_hop": 2, "migration_barrier_eV": {"r²SCAN": 3.53, "PBEsol": 3.49, "RPBE": 3.1}}}], "at_the_boundary": [{"defect": "P in place of Rh, with one Rh vacancy", "searched": {"PET-MAD": {"starts": 76, "forms": 93, "paths": 867}, "r²SCAN": {"forms": 23, "paths": 22, "further_tops_looked_at": 16}}, "forms": [{"form": "A", "P": {"height_A": 0.0, "neighbours_A": {"Al": [2.46, 2.46, 2.58, 2.59], "Rh": [2.54, 2.55]}, "next_atom_beyond_those_A": 3.2, "Voronoi_volume_A3": 16.6, "from_the_nearest_Rh_site_A": 1.47, "Bader_charge_e": -1.78}, "emptiest_Rh_site_before_it_was_emptied": {"height_A": 1.37, "neighbours_A": {"Al": [2.5, 2.53, 2.53, 2.56, 2.6, 2.66, 2.66], "Rh": [2.75, 2.95, 2.95, 2.97, 3.03, 3.03]}, "next_atom_beyond_those_A": 3.73, "Voronoi_volume_A3": 13.7}, "nearest_atom_to_that_site_now_A": 1.47, "P_to_that_A": 1.47, "over_the_lowest_form_eV": {"r²SCAN": 0.0}}, {"form": "B", "P": {"height_A": 1.09, "neighbours_A": {"Rh": [2.36, 2.92], "Al": [2.51, 2.55, 2.59, 2.67, 2.71, 2.74, 2.78]}, "next_atom_beyond_those_A": 3.08, "Voronoi_volume_A3": 14.3, "from_the_nearest_Rh_site_A": 0.34, "Bader_charge_e": -1.65}, "emptiest_Rh_site_before_it_was_emptied": {"height_A": 2.51, "neighbours_A": {"Al": [2.56, 2.56, 2.57, 2.57, 2.59, 2.59, 2.59, 2.65], "Rh": [2.95, 2.95, 2.98, 2.98, 3.0, 3.05]}, "next_atom_beyond_those_A": 4.19, "Voronoi_volume_A3": 13.3}, "nearest_atom_to_that_site_now_A": 2.44, "P_to_that_A": 2.9, "over_the_lowest_form_eV": {"r²SCAN": 0.7}}, {"form": "C", "P": {"height_A": 0.98, "neighbours_A": {"Rh": [2.29, 2.87, 2.87], "Al": [2.55, 2.64, 2.64, 2.66, 2.67, 2.76, 2.84]}, "next_atom_beyond_those_A": 3.16, "Voronoi_volume_A3": 14.0, "from_the_nearest_Rh_site_A": 0.41, "Bader_charge_e": -1.29}, "emptiest_Rh_site_before_it_was_emptied": {"height_A": 1.37, "neighbours_A": {"Al": [2.5, 2.53, 2.53, 2.56, 2.6, 2.66, 2.66], "Rh": [2.75, 2.95, 2.95, 2.97, 3.03, 3.03]}, "next_atom_beyond_those_A": 3.73, "Voronoi_volume_A3": 13.7}, "nearest_atom_to_that_site_now_A": 2.4, "P_to_that_A": 5.59, "over_the_lowest_form_eV": {"r²SCAN": 0.74}}, {"form": "D", "P": {"height_A": 1.03, "neighbours_A": {"Rh": [2.32, 2.72, 2.89], "Al": [2.51, 2.55, 2.58, 2.72, 2.78, 2.81, 2.81]}, "next_atom_beyond_those_A": 3.17, "Voronoi_volume_A3": 14.0, "from_the_nearest_Rh_site_A": 0.41, "Bader_charge_e": -1.3}, "emptiest_Rh_site_before_it_was_emptied": {"height_A": 1.37, "neighbours_A": {"Al": [2.5, 2.53, 2.53, 2.56, 2.6, 2.66, 2.66], "Rh": [2.75, 2.95, 2.95, 2.97, 3.03, 3.03]}, "next_atom_beyond_those_A": 3.73, "Voronoi_volume_A3": 13.7}, "nearest_atom_to_that_site_now_A": 2.4, "P_to_that_A": 3.99, "over_the_lowest_form_eV": {"r²SCAN": 0.74}}, {"form": "E", "P": {"height_A": 0.95, "neighbours_A": {"Rh": [2.27, 2.84, 2.89], "Al": [2.52, 2.64, 2.65, 2.65, 2.69, 2.74, 2.88]}, "next_atom_beyond_those_A": 3.2, "Voronoi_volume_A3": 14.0, "from_the_nearest_Rh_site_A": 0.43, "Bader_charge_e": -1.27}, "emptiest_Rh_site_before_it_was_emptied": {"height_A": 2.51, "neighbours_A": {"Al": [2.56, 2.56, 2.57, 2.57, 2.59, 2.59, 2.59, 2.65], "Rh": [2.95, 2.95, 2.98, 2.98, 3.0, 3.05]}, "next_atom_beyond_those_A": 4.19, "Voronoi_volume_A3": 13.3}, "nearest_atom_to_that_site_now_A": 2.45, "P_to_that_A": 4.44, "over_the_lowest_form_eV": {"r²SCAN": 0.9}}, {"form": "F", "P": {"height_A": 0.56, "neighbours_A": {"Rh": [2.22], "Al": [2.26]}, "next_atom_beyond_those_A": 2.56, "Voronoi_volume_A3": 15.6, "from_the_nearest_Rh_site_A": 1.15, "Bader_charge_e": -1.72}, "emptiest_Rh_site_before_it_was_emptied": {"height_A": 0.0, "neighbours_A": {"Al": [2.57, 2.59, 2.62, 2.62, 2.64, 2.64, 2.64, 2.64], "Rh": [3.03, 3.03, 3.03, 3.03, 3.05, 3.05]}, "next_atom_beyond_those_A": 4.21, "Voronoi_volume_A3": 14.0}, "nearest_atom_to_that_site_now_A": 2.15, "P_to_that_A": 2.15, "over_the_lowest_form_eV": {"r²SCAN": 1.26}}, {"form": "G", "P": {"height_A": 0.01, "neighbours_A": {"Rh": [2.37, 2.48, 2.52, 2.55, 2.55, 2.76], "Al": [2.66, 2.93, 2.95]}, "next_atom_beyond_those_A": 3.04, "Voronoi_volume_A3": 14.7, "from_the_nearest_Rh_site_A": 2.49, "Bader_charge_e": -0.42}, "antisites": ["Al on Rh, 4.2 Å from the empty site", "P on Al, 2.7 Å from the empty site"], "element_of_the_empty_site": "Rh", "emptiest_Rh_site_before_it_was_emptied": {"height_A": 1.37, "neighbours_A": {"Al": [2.5, 2.53, 2.53, 2.56, 2.6, 2.66, 2.66], "Rh": [2.75, 2.95, 2.95, 2.97, 3.03, 3.03]}, "next_atom_beyond_those_A": 3.73, "Voronoi_volume_A3": 13.7}, "nearest_atom_to_that_site_now_A": 0.21, "P_to_that_A": 2.82, "host_atoms_well_off_their_sites": 1, "over_the_lowest_form_eV": {"r²SCAN": 1.56}}, {"form": "H", "P": {"height_A": 1.16, "neighbours_A": {"Rh": [2.4, 2.67, 2.77], "Al": [2.47, 2.55, 2.65, 2.65, 2.72, 2.83, 2.86]}, "next_atom_beyond_those_A": 3.28, "Voronoi_volume_A3": 14.0, "from_the_nearest_Rh_site_A": 0.52, "Bader_charge_e": -1.36}, "emptiest_Rh_site_before_it_was_emptied": {"height_A": 0.0, "neighbours_A": {"Al": [2.57, 2.59, 2.62, 2.62, 2.64, 2.64, 2.64, 2.64], "Rh": [3.03, 3.03, 3.03, 3.03, 3.05, 3.05]}, "next_atom_beyond_those_A": 4.21, "Voronoi_volume_A3": 14.0}, "nearest_atom_to_that_site_now_A": 2.45, "P_to_that_A": 3.81, "over_the_lowest_form_eV": {"r²SCAN": 1.7}}], "main_hops": [{"hop": 1, "between_forms": ["G", "D"], "atoms_that_move_A": [["Al", 2.32], ["P", 2.13]], "P_at_the_top": {"height_A": 0.62, "neighbours_A": {"Al": [2.29, 2.32, 2.61], "Rh": [2.29, 2.49]}, "next_atom_beyond_those_A": 2.88, "Voronoi_volume_A3": 14.6, "Bader_charge_e": -1.43}, "top_over_its_two_ends_eV": {"r²SCAN": [0.2, 1.02]}, "top_over_the_lowest_form_eV": {"r²SCAN": 1.76}}, {"hop": 2, "between_forms": ["F", "A"], "atoms_that_move_A": [["Rh", 3.31]], "Rh_at_the_top": {"height_A": 0.42, "neighbours_A": {"P": [2.26], "Al": [2.35, 2.49, 2.5, 2.5]}, "next_atom_beyond_those_A": 3.07, "Voronoi_volume_A3": 17.0, "Bader_charge_e": -1.72}, "top_over_its_two_ends_eV": {"r²SCAN": [2.04, 3.31]}, "top_over_the_lowest_form_eV": {"r²SCAN": 3.31}}, {"hop": 3, "between_forms": ["B", "E"], "atoms_that_move_A": [["Rh", 2.57], ["P", 2.06]], "P_at_the_top": {"height_A": 0.1, "neighbours_A": {"Rh": [2.14, 2.34, 2.56], "Al": [2.26, 2.3, 2.74]}, "next_atom_beyond_those_A": 3.0, "Voronoi_volume_A3": 14.0, "Bader_charge_e": -1.4}, "top_over_its_two_ends_eV": {"r²SCAN": [2.85, 2.65]}, "top_over_the_lowest_form_eV": {"r²SCAN": 3.55}}, {"hop": 4, "between_forms": ["H", "one that isn't listed"], "atoms_that_move_A": [["Rh", 3.04]], "Rh_at_the_top": {"height_A": 0.73, "neighbours_A": {"Al": [2.29, 2.32, 2.47, 2.6], "Rh": [2.68]}, "next_atom_beyond_those_A": 3.18, "Voronoi_volume_A3": 17.2, "Bader_charge_e": -1.73}, "top_over_the_lowest_form_eV": {"r²SCAN": 3.66}}, {"hop": 5, "between_forms": ["one that isn't listed", "D"], "atoms_that_move_A": [["Rh", 3.01]], "Rh_at_the_top": {"height_A": 1.71, "neighbours_A": {"Al": [2.33, 2.34, 2.4, 2.43]}, "next_atom_beyond_those_A": 3.12, "Voronoi_volume_A3": 17.0, "Bader_charge_e": -1.66}, "top_over_the_lowest_form_eV": {"r²SCAN": 3.69}}, {"hop": 6, "between_forms": ["H", "C"], "atoms_that_move_A": [["Rh", 3.04]], "Rh_at_the_top": {"height_A": 0.74, "neighbours_A": {"Al": [2.3, 2.31, 2.45, 2.52], "Rh": [2.69]}, "next_atom_beyond_those_A": 3.19, "Voronoi_volume_A3": 17.1, "Bader_charge_e": -1.8}, "top_over_its_two_ends_eV": {"r²SCAN": [2.02, 2.97]}, "top_over_the_lowest_form_eV": {"r²SCAN": 3.71}}], "lowest_route_along_[1-10]": {"hops_in_a_repeat": 7, "repeat_A": {"[1-10]": 4.21, "[11-1]": 0.0}, "highest_hop": 2, "migration_barrier_eV": {"r²SCAN": 3.31, "PBEsol": 3.17, "RPBE": 2.84}}, "lowest_route_along_[11-1]": {"hops_in_a_repeat": 24, "repeat_A": {"[1-10]": 0.0, "[11-1]": 5.16}, "highest_hop": 6, "migration_barrier_eV": {"r²SCAN": 3.71, "PBEsol": 3.54, "RPBE": 3.21}}}], "result": {"in the perfect crystal": {"migration_barrier_eV": {"r²SCAN": 3.53, "PBEsol": 3.49, "RPBE": 3.1}}, "along [1-10]": {"migration_barrier_eV": {"r²SCAN": 3.31, "PBEsol": 3.17, "RPBE": 2.84}}, "along [11-1]": {"migration_barrier_eV": {"r²SCAN": 3.71, "PBEsol": 3.54, "RPBE": 3.21}}, "segregation_energy_eV_negative_if_bound": {"r²SCAN": -1.85, "PBEsol": -1.64, "RPBE": -1.54}, "easiest_top_over_the_lowest_state_in_the_perfect_crystal_eV": {"r²SCAN": 1.46, "PBEsol": 1.54, "RPBE": 1.31}, "easiest_direction_less_the_perfect_crystal_eV": {"r²SCAN": -0.23, "PBEsol": -0.32, "RPBE": -0.25}, "agreement": "The methods agree on the sign. In r²SCAN, PBEsol and RPBE the migration barrier is lower along the boundary. They span 0.09 eV, or 28% of the largest.", "with_the_segregation_energy_counted": {"about": "That difference plus the segregation energy is the change in the activation energy of the flux that this defect carries, while it's dilute and in equilibrium with the perfect crystal. A strongly bound one soon fills its sites, and then gains less. Another defect may carry more.", "easiest_direction_less_the_perfect_crystal_eV": {"r²SCAN": -2.07, "PBEsol": -1.96, "RPBE": -1.79}, "agreement": "The methods agree on the sign. In r²SCAN, PBEsol and RPBE that flux has a lower activation energy along the boundary. They span 0.28 eV, or 14% of the largest."}, "log10_rates": {"about": "The common logarithm of (kT/h) exp(−E/kT), per second, with that migration barrier as E. The prefactor is assumed, and entropies and correlation are left out, so it may be off by a few powers of ten. It's for a defect that is already there.", "at_100_C": {"easiest direction": {"r²SCAN": -31.8, "PBEsol": -29.9, "RPBE": -25.5, "spread": 6.3}, "perfect crystal": {"r²SCAN": -34.8, "PBEsol": -34.2, "RPBE": -29.0, "spread": 5.8}}, "at_400_C": {"easiest direction": {"r²SCAN": -11.6, "PBEsol": -10.6, "RPBE": -8.1, "spread": 3.5}, "perfect crystal": {"r²SCAN": -13.3, "PBEsol": -13.0, "RPBE": -10.1, "spread": 3.2}}}}, "structures": {"of": "P in place of Rh, with one Rh vacancy, at the boundary, relaxed in r²SCAN", "cell_A": [[8.4246, 5.159, 0.0], [-8.4246, 5.159, 0.0], [0.0, 0.0, 29.5467]], "boundary_at_z_A": 14.77, "symbols": "Al Al Al Al Al Al Al Al Al Al Al Al Rh Rh Rh Rh Rh Rh Rh Rh Rh Rh Rh Rh Al Al Al Al Al Al Al Al Al Al Al Al Al Al Al Al Al Al Al Al Al Al Al Al Al Al Al Al Al Al Al Al Al Al Al Al Al Al Al Al Al Al Al Al Al Al Al Al Al Al Al Al Al Al Al Al Al Al Al Al Al Al Al Al Al Al Al Al Al Al Al Al Al Al Al Al Al Al Al Al Al Al Al Al Rh Rh Rh Rh Rh Rh Rh Rh Rh Rh Rh Rh Rh Rh Rh Rh Rh Rh Rh Rh Rh Rh Rh Rh Rh Rh Rh Rh Rh Rh Rh Rh Rh Rh Rh Rh Rh Rh Rh Rh Rh Rh Rh Rh Rh Rh Rh Rh Rh Rh Rh Rh Rh Rh Rh Rh Rh Rh Rh Rh Rh Rh Rh Rh Rh Rh Rh Rh Rh Rh Rh Rh Rh Rh Rh Rh Rh Rh Rh Rh Rh Rh P", "lowest_form_A": [[-2.11, 5.2, 0.0], [-4.21, 6.93, 1.34], [-4.21, 6.93, 28.21], [2.11, 0.04, 0.0], [0.0, 1.77, 1.34], [0.0, 1.77, 28.21], [2.11, 5.2, 0.0], [0.0, 6.93, 1.34], [0.0, 6.93, 28.21], [6.32, 5.2, 0.0], [4.21, 6.93, 1.34], [4.21, 6.93, 28.21], [-2.11, 7.79, 0.0], [-4.21, 9.49, 1.37], [-4.21, 9.49, 28.17], [2.11, 2.63, 0.0], [0.0, 4.33, 1.37], [0.0, 4.33, 28.17], [2.11, 7.79, 0.0], [0.0, 9.49, 1.37], [0.0, 9.49, 28.17], [6.32, 7.79, 0.0], [4.21, 9.49, 1.37], [4.21, 9.49, 28.17], [-2.1, 8.62, 2.48], [-4.21, 5.18, 3.73], [-2.1, 6.88, 4.95], [-4.21, 8.61, 6.17], [-2.11, 5.16, 7.4], [-4.21, 6.87, 8.6], [-2.1, 8.59, 9.83], [-4.21, 10.31, 11.04], [-2.17, 6.83, 12.32], [-4.2, 8.54, 13.37], [-2.09, 10.3, 14.77], [-4.2, 8.54, 16.17], [-2.17, 6.83, 17.22], [-4.21, 10.31, 18.51], [-2.1, 8.59, 19.72], [-4.21, 6.87, 20.95], [-2.11, 5.16, 22.15], [-4.21, 8.61, 23.37], [-2.1, 6.88, 24.6], [-4.21, 5.18, 25.82], [-2.1, 8.62, 27.06], [2.11, 3.46, 2.48], [0.0, 0.02, 3.73], [2.11, 1.73, 4.95], [0.0, 3.45, 6.18], [2.12, -0.0, 7.4], [0.02, 1.71, 8.6], [2.12, 3.43, 9.83], [0.01, 5.14, 11.04], [2.18, 1.67, 12.32], [-0.01, 3.4, 13.42], [2.1, 5.14, 14.77], [-0.01, 3.4, 16.13], [2.18, 1.67, 17.22], [0.01, 5.14, 18.5], [2.12, 3.43, 19.72], [0.02, 1.71, 20.94], [2.12, 0.0, 22.15], [0.0, 3.45, 23.37], [2.11, 1.73, 24.6], [0.0, 0.02, 25.82], [2.11, 3.46, 27.06], [2.11, 8.62, 2.48], [0.0, 5.18, 3.73], [2.11, 6.89, 4.95], [0.0, 8.6, 6.18], [2.11, 5.16, 7.38], [-0.0, 6.87, 8.6], [2.11, 8.59, 9.83], [0.01, 10.29, 11.04], [2.12, 6.86, 12.29], [0.03, 8.56, 13.42], [2.05, 10.28, 14.77], [0.03, 8.56, 16.13], [2.12, 6.86, 17.26], [0.01, 10.29, 18.5], [2.1, 8.59, 19.71], [-0.0, 6.87, 20.94], [2.11, 5.16, 22.16], [0.0, 8.61, 23.37], [2.11, 6.89, 24.6], [0.0, 5.18, 25.82], [2.11, 8.62, 27.06], [6.32, 8.62, 2.48], [4.21, 5.18, 3.73], [6.32, 6.89, 4.95], [4.22, 8.61, 6.18], [6.32, 5.16, 7.38], [4.22, 6.88, 8.6], [6.33, 8.59, 9.83], [4.22, 10.34, 11.15], [6.32, 6.86, 12.29], [4.22, 8.59, 13.41], [6.39, 10.27, 14.77], [4.22, 8.59, 16.14], [6.32, 6.86, 17.26], [4.22, 10.34, 18.39], [6.33, 8.59, 19.71], [4.22, 6.88, 20.95], [6.32, 5.16, 22.16], [4.22, 8.61, 23.36], [6.32, 6.89, 24.6], [4.21, 5.18, 25.82], [6.32, 8.62, 27.06], [-2.1, 6.05, 2.51], [-4.21, 7.75, 3.78], [-2.1, 9.47, 4.96], [-4.21, 6.02, 6.18], [-2.1, 7.74, 7.39], [-4.21, 9.47, 8.58], [-2.12, 6.0, 9.83], [-4.2, 7.73, 10.98], [-2.1, 9.42, 12.26], [-1.96, 7.73, 14.77], [-2.1, 9.42, 17.29], [-4.2, 7.73, 18.57], [-2.12, 6.0, 19.72], [-4.21, 9.47, 20.97], [-2.1, 7.74, 22.16], [-4.21, 6.02, 23.37], [-2.1, 9.47, 24.59], [-4.21, 7.75, 25.77], [-2.1, 6.05, 27.04], [2.11, 0.9, 2.51], [0.0, 2.59, 3.78], [2.11, 4.31, 4.96], [0.0, 0.86, 6.18], [2.11, 2.58, 7.39], [0.01, 4.3, 8.6], [2.13, 0.84, 9.83], [0.03, 2.55, 10.99], [2.11, 4.26, 12.26], [0.01, 0.85, 13.39], [1.98, 2.57, 14.77], [0.01, 0.85, 16.16], [2.11, 4.26, 17.29], [0.03, 2.55, 18.56], [2.13, 0.84, 19.72], [0.01, 4.3, 20.95], [2.11, 2.58, 22.16], [0.0, 0.86, 23.37], [2.11, 4.31, 24.59], [0.0, 2.59, 25.77], [2.11, 0.9, 27.04], [2.11, 6.05, 2.51], [0.0, 7.75, 3.78], [2.11, 9.47, 4.96], [0.0, 6.02, 6.18], [2.11, 7.74, 7.39], [0.0, 9.46, 8.6], [2.11, 6.01, 9.82], [-0.01, 7.71, 10.99], [2.1, 9.42, 12.25], [0.01, 6.01, 13.39], [2.18, 7.74, 14.77], [0.01, 6.01, 16.16], [2.1, 9.42, 17.3], [-0.01, 7.71, 18.56], [2.11, 6.01, 19.73], [0.0, 9.46, 20.95], [2.11, 7.74, 22.16], [0.0, 6.02, 23.37], [2.11, 9.47, 24.59], [0.0, 7.75, 25.77], [2.11, 6.05, 27.04], [6.32, 6.05, 2.51], [4.21, 7.75, 3.77], [6.32, 9.47, 4.96], [4.22, 6.03, 6.17], [6.33, 7.74, 7.39], [4.22, 9.46, 8.61], [6.32, 6.01, 9.82], [4.22, 7.74, 11.0], [6.34, 9.42, 12.25], [4.22, 5.98, 13.4], [6.27, 7.73, 14.77], [4.22, 5.98, 16.15], [6.34, 9.42, 17.3], [4.22, 7.74, 18.55], [6.32, 6.01, 19.73], [4.22, 9.46, 20.94], [6.33, 7.74, 22.16], [4.22, 6.03, 23.38], [6.32, 9.47, 24.59], [4.21, 7.75, 25.77], [6.32, 6.05, 27.04], [-4.21, 6.52, 14.77]], "top_of_the_easiest_route_A": [[-2.11, 5.2, 0.0], [-4.21, 6.93, 1.34], [-4.21, 6.93, 28.21], [2.11, 0.04, 0.0], [0.0, 1.77, 1.34], [0.0, 1.77, 28.21], [2.11, 5.2, 0.0], [0.0, 6.93, 1.34], [0.0, 6.93, 28.21], [6.32, 5.2, 0.0], [4.21, 6.93, 1.34], [4.21, 6.93, 28.21], [-2.11, 7.79, 0.0], [-4.21, 9.49, 1.37], [-4.21, 9.49, 28.17], [2.11, 2.63, 0.0], [0.0, 4.33, 1.37], [0.0, 4.33, 28.17], [2.11, 7.79, 0.0], [0.0, 9.49, 1.37], [0.0, 9.49, 28.17], [6.32, 7.79, 0.0], [4.21, 9.49, 1.37], [4.21, 9.49, 28.17], [-2.1, 8.62, 2.48], [-4.21, 5.18, 3.73], [-2.1, 6.88, 4.94], [-4.2, 8.6, 6.17], [-2.09, 5.16, 7.39], [-4.19, 6.87, 8.59], [-2.08, 8.59, 9.81], [-4.18, 10.28, 11.02], [-2.12, 6.85, 12.37], [-4.19, 8.48, 13.42], [-2.11, 10.21, 14.77], [-4.38, 8.81, 16.15], [-2.09, 6.84, 17.35], [-4.22, 10.34, 18.51], [-2.12, 8.6, 19.72], [-4.22, 6.88, 20.94], [-2.12, 5.16, 22.17], [-4.22, 8.61, 23.38], [-2.11, 6.89, 24.6], [-4.22, 5.18, 25.82], [-2.11, 8.62, 27.07], [2.11, 3.46, 2.48], [0.01, 0.02, 3.73], [2.12, 1.72, 4.94], [0.01, 3.44, 6.17], [2.12, -0.0, 7.39], [0.02, 1.7, 8.6], [2.13, 3.42, 9.82], [0.01, 5.11, 11.04], [2.16, 1.67, 12.3], [0.03, 3.35, 13.42], [2.04, 5.13, 14.76], [0.01, 3.35, 16.14], [2.17, 1.67, 17.21], [-0.03, 5.14, 18.53], [2.11, 3.43, 19.73], [0.0, 1.71, 20.95], [2.1, 0.01, 22.16], [-0.0, 3.45, 23.38], [2.1, 1.73, 24.6], [-0.0, 0.02, 25.82], [2.1, 3.46, 27.07], [2.11, 8.62, 2.48], [0.01, 5.17, 3.73], [2.12, 6.88, 4.94], [0.01, 8.6, 6.17], [2.12, 5.16, 7.38], [0.01, 6.86, 8.6], [2.12, 8.58, 9.84], [0.03, 10.28, 11.04], [2.14, 6.81, 12.28], [0.04, 8.51, 13.39], [2.01, 10.25, 14.83], [0.01, 8.54, 16.16], [2.09, 6.87, 17.28], [-0.02, 10.3, 18.51], [2.1, 8.6, 19.73], [-0.01, 6.87, 20.96], [2.1, 5.17, 22.17], [-0.0, 8.61, 23.38], [2.1, 6.89, 24.61], [-0.0, 5.18, 25.82], [2.1, 8.62, 27.07], [6.32, 8.62, 2.48], [4.22, 5.18, 3.72], [6.33, 6.88, 4.94], [4.22, 8.6, 6.17], [6.33, 5.16, 7.38], [4.23, 6.87, 8.6], [6.34, 8.58, 9.84], [4.24, 10.32, 11.04], [6.34, 6.81, 12.29], [4.22, 8.29, 13.49], [6.6, 10.13, 14.78], [4.21, 8.64, 16.12], [6.32, 6.85, 17.28], [4.21, 10.34, 18.43], [6.32, 8.59, 19.72], [4.21, 6.89, 20.95], [6.31, 5.17, 22.17], [4.21, 8.61, 23.37], [6.32, 6.89, 24.61], [4.21, 5.18, 25.82], [6.32, 8.62, 27.07], [-2.1, 6.05, 2.51], [-4.21, 7.75, 3.77], [-2.1, 9.47, 4.95], [-4.2, 6.02, 6.18], [-2.09, 7.73, 7.38], [-4.2, 9.47, 8.56], [-2.1, 5.99, 9.83], [-4.17, 7.74, 10.96], [-2.07, 9.37, 12.26], [-3.32, 6.94, 15.19], [-2.13, 9.39, 17.23], [-4.23, 7.73, 18.52], [-2.13, 6.0, 19.74], [-4.22, 9.48, 20.96], [-2.12, 7.74, 22.16], [-4.22, 6.03, 23.37], [-2.11, 9.47, 24.6], [-4.22, 7.75, 25.77], [-2.11, 6.06, 27.04], [2.11, 0.89, 2.51], [0.01, 2.59, 3.77], [2.11, 4.31, 4.95], [0.01, 0.86, 6.17], [2.12, 2.57, 7.38], [0.02, 4.29, 8.6], [2.14, 0.84, 9.83], [0.02, 2.54, 11.0], [2.15, 4.2, 12.25], [0.02, 0.79, 13.4], [2.05, 2.52, 14.8], [-0.01, 0.8, 16.17], [2.05, 4.28, 17.33], [0.0, 2.56, 18.57], [2.12, 0.85, 19.71], [-0.01, 4.3, 20.96], [2.1, 2.58, 22.16], [-0.0, 0.86, 23.37], [2.1, 4.31, 24.59], [-0.0, 2.59, 25.77], [2.1, 0.9, 27.04], [2.11, 6.05, 2.51], [0.01, 7.75, 3.77], [2.12, 9.47, 4.96], [0.01, 6.02, 6.17], [2.12, 7.73, 7.39], [0.02, 9.45, 8.6], [2.12, 6.0, 9.82], [0.01, 7.7, 10.98], [2.17, 9.41, 12.29], [0.03, 5.97, 13.34], [2.05, 7.7, 14.8], [-0.03, 6.02, 16.19], [2.11, 9.43, 17.3], [-0.02, 7.73, 18.58], [2.1, 6.02, 19.74], [-0.0, 9.47, 20.95], [2.1, 7.74, 22.17], [-0.0, 6.02, 23.38], [2.1, 9.47, 24.59], [-0.0, 7.75, 25.77], [2.1, 6.05, 27.04], [6.32, 6.05, 2.51], [4.22, 7.75, 3.77], [6.33, 9.47, 4.95], [4.22, 6.03, 6.16], [6.34, 7.74, 7.38], [4.23, 9.44, 8.59], [6.34, 6.01, 9.8], [4.24, 7.72, 11.01], [6.28, 9.4, 12.3], [4.24, 5.85, 13.41], [6.35, 7.63, 14.79], [4.19, 6.08, 16.17], [6.3, 9.43, 17.28], [4.21, 7.76, 18.55], [6.31, 6.01, 19.74], [4.21, 9.46, 20.95], [6.32, 7.74, 22.17], [4.21, 6.03, 23.38], [6.32, 9.47, 24.6], [4.21, 7.76, 25.78], [6.32, 6.05, 27.04], [-4.11, 5.54, 13.61]]}, "notes_on_the_results": {"doubts": ["For P in place of Rh, with one Rh vacancy, at the boundary: in this narrow cell it can travel through its periodic image, by a closed row of displaced atoms or by leaving a part of itself behind, which is no lone defect's route. Such forms, and the hops whose proposed paths do so, were set aside. ", "For P in place of Rh, with one Rh vacancy, at the boundary: its route along [1-10] passes a form with an atom on another element's site, and such routes weren't sought systematically.", "For P in place of Rh, with one Rh vacancy, at the boundary: its route along [11-1] passes a form with an atom on another element's site, and such routes weren't sought systematically."]}, "run_times": ["search for forms and paths on the learned potential PET-MAD, 2 runs (191 atoms): 4,151 to 9,105 s each on 16 vCPUs (AMD EPYC).", "r²SCAN relaxations of forms, paths and saddles in the DFT code, 18 runs (191 atoms): 10 to 183 s each on one H100.", "force constants on the learned potential PET-MAD, from which DFT's optimiser starts, 11 runs (191 atoms): 47 to 348 s each on 8 vCPUs (AMD EPYC, Intel Xeon).", "search for forms and paths on the learned potential PET-MAD, 17 runs (127 to 191 atoms): 3 to 2,075 s each on 8 vCPUs (AMD EPYC, Intel Xeon).", "r²SCAN single point, with a search for lower electronic states, in the DFT code, 22 runs (127 to 432 atoms): 30 to 128 s each on one H100.", "PBEsol stresses of the perfect crystal, for its lattice, in the DFT code (2 atoms): 10 s on 16 vCPUs (AMD EPYC).", "PBEsol single point, with a search for lower electronic states, in the DFT code, 7 runs (127 to 191 atoms): 17 to 26 s each on one H100.", "RPBE stresses of the perfect crystal, for its lattice, in the DFT code (2 atoms): 8 s on 16 vCPUs (AMD EPYC).", "RPBE single point, with a search for lower electronic states, in the DFT code, 7 runs (127 to 191 atoms): 18 to 36 s each on one H100.", "r²SCAN single point, with a search for lower electronic states, in the DFT code, 2 runs (128 to 192 atoms): 207 to 923 s each on 16 vCPUs (AMD EPYC).", "PBEsol single point, with a search for lower electronic states, in the DFT code, 2 runs (128 to 192 atoms): 87 to 437 s each on 16 vCPUs (AMD EPYC).", "RPBE single point, with a search for lower electronic states, in the DFT code, 2 runs (128 to 192 atoms): 80 to 378 s each on 16 vCPUs (AMD EPYC).", "r²SCAN relaxations of forms, paths and saddles in the DFT code, 7 runs (127 atoms): 351 to 1,057 s each on 8 vCPUs (AMD EPYC 9755, Intel Xeon).", "r²SCAN relaxation (127 atoms): 121 s on 8 vCPUs (Intel Xeon).", "r²SCAN relaxation (431 atoms): 15 s on one H100."]}